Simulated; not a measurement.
{"formula": "LiCdPuO5", "space_group": "C2/c", "property": "refractive index and optical absorption", "method": {"name": "r²SCAN by independent particles, moved to HSE06's gap, without excitons, local fields, phonons or spin–orbit coupling", "program": "dft", "known_error": "We have no test on magnets, and in our tests on 54 other crystals with direct gaps over 1.2 eV, it missed the refractive index measured below the gap by 3% on average."}, "notes": ["In a magnet one shift for all transitions is crude, and those within an ion's own shell, which colour many such crystals, are missing. With Pu, spin–orbit coupling could lower the edge by anything from almost nothing to about 1.2 eV, and no value from this spectrum is corrected for that. If p, d or f levels of Pu form a band edge, spin–orbit coupling mixes them, which can brighten a weak or forbidden transition, though not one that parity forbids, and can shrink the spread between polarisations. r²SCAN misplaces the f levels of Pu, so the transitions from or to them are unreliable.", "Spin–orbit coupling, which is left out, splits a partly filled f shell, and may change the gap and this spectrum markedly.", "The onsets share the error of HSE06's gap. We have no test on such magnets, and in our tests on four magnetic dioxides of actinides HSE06 missed the measured gap by 0.3 eV on average.", "The remaining notes are on the crystal's structure and ground state.", "A partly filled 5f shell has several states in r²SCAN, and a calculation can end in one that is up to 0.1 eV per atom above the lowest, with another gap and another ranking of the magnetic orders.", "r²SCAN puts the filled 5f levels of plutonium too high and the empty ones too low, so the real gap may be much wider than r²SCAN's, as it was by 1.5 to 2 eV in our tests of three dioxides.", "With spin–orbit coupling a gap in r²SCAN is usually too narrow, so it needn't be nearer the real one than the gap without.", "r²SCAN can choose the wrong magnetic order, or give one to a crystal that really has none."], "caution": "The crystal's structure or ground state is in some doubt; see the notes after the results.", "values": {"refractive_index_at_long_wavelengths": 2.16, "electronic_permittivity": 4.68, "refractive_index_at_589_nm": 2.3, "refractive_index_at_589_nm_by_polarisation": {"at 3° from a": 2.28, "along b": 2.29, "nearly perpendicular to the ab plane": 2.33}, "birefringence_at_long_wavelengths": 0.052, "birefringence_at_589_nm": 0.053, "abbe_number": 9.2, "onset_of_direct_absorption_at_1_per_μm_eV": 2.99, "onset_above_band_gap_eV": 0.18, "onset_of_direct_absorption_at_10_per_μm_eV": 3.22, "direct_absorption_at_589_nm_per_μm": 0, "efficiency_of_an_ideal_solar_cell_0.5_μm_thick_by_direct_absorption_percent": 4.8}, "structure": {"cell": {"a": 6.472, "b": 9.814, "c": 7.659, "beta": 112.05}, "sites": [["Li", "4e", 0, 0.0431, 0.25], ["Cd", "4e", 0, 0.4416, 0.25], ["Pu", "4c", 0.25, 0.25, 0], ["O", "4e", 0, 0.6699, 0.25], ["O", "8f", 0.0321, 0.1792, 0.0713], ["O", "8f", 0.2376, 0.4321, 0.1256]], "relaxed_in": "r²SCAN", "starting_structure": "a calculated one from the Alexandria database"}, "ground_state": {"method": "r²SCAN", "program": "dft", "energy_above_hull_meV_per_atom": 68, "magnetic_order": "antiferromagnetic"}, "notes_on_the_results": {"notes": ["Every transition is moved up by 1.27 eV, which makes the least direct gap 2.81 eV, as in HSE06. That is also its band gap.", "The transition across r²SCAN's least direct gap is forbidden or nearly so: its Kane energy 2|p|²/m is under 0.01 eV. No transition at that point up to 3.0 eV higher has a mean Kane energy of 1 eV.", "Some polarisation reaches 1 per μm at 2.92 eV, and at 3.05 eV all of them do, a spread of 0.13 eV. The first polarisation lies at 34° from c and the last nearly perpendicular to the bc plane, 65° apart.", "Up to 10 eV, the mean ε₂, smoothed by 0.1 eV, has 5 peaks, of which the lowest in energy and the most prominent are 4.2 at 3.4 eV, 3.7 at 4.2 eV, 4.4 at 6.4 eV and 4.7 at 7.3 eV.", "Sunlight (AM1.5G) offers 3.0 mA/cm² above the band gap of 2.81 eV, of which a film 500 nm thick on a mirror, with no reflection at its front, absorbs 2.1. With only the radiative loss of a perfect absorber with that gap, a film's efficiency would be 4.8%.", "The remaining notes are on the crystal's structure and ground state.", "The ground state's moments on plutonium are the spins alone, without the orbital moments that spin–orbit coupling brings. The real moments on plutonium, and their order, may be quite different, or they may vanish.", "The ground state's band edges weren't searched for again with spin–orbit coupling, so its gap with that may be too wide."]}, "run_times": {"this_property": ["HSE06 single point with band energies (32 atoms, 24 k-points, bands at 5 k-points, spin-polarised): 25 min on 16 vCPUs (Intel Xeon).", "HSE06 single point with band energies (32 atoms, 24 k-points, bands at 5 k-points, spin-polarised): 15 min on 32 vCPUs (Intel Xeon).", "PBEsol+U single point, 2 runs (32 atoms, 6 k-points, spin-polarised): 32 to 33 s each on 4 vCPUs (Intel Xeon).", "PBEsol+U search for the lowest filling of the orbitals (32 atoms, 6 k-points, spin-polarised, light settings): 56 s on 4 vCPUs (Intel Xeon).", "r²SCAN single point with independent-particle optics, 2 runs (32 atoms, 96 k-points, spin-polarised): 1.7 min (1 k-point for the optics, 94 empty bands) and 43 min (144 empty bands, k·p interpolation between the k-points) on 16 vCPUs (Intel Xeon).", "Together these used 27 vCPU-hours."]}}